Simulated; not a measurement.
{"film": "amorphous Al₂SiO₅", "guest": "Sn", "method": "Plane-wave PAW DFT in our DFT code, at Γ, in fixed periodic cells with one added atom of the guest. Many starts were proposed by a learned potential, and r²SCAN found every structure here, with a cutoff of 330 eV, coarse grids and a held total spin. Energies are single points at those structures, with a free spin and the program's search for lower electronic states, in r²SCAN, r²SCAN+rVV10 and PBEsol at 570 eV, and in HSE06 and DD-PBE0 at 510 eV. (The cutoffs are smooth, and the program's warnings quote their upper ends, 10% higher.) Another method may prefer another site, spin or path than r²SCAN's. DD-PBE0 is PBE0 with 1/ε∞ of exact exchange, here 0.39. A full shell with a wide gap was tested for a magnetic state only in r²SCAN. There is no spin–orbit coupling, and no thermal or zero-point term. A cell's highest filled and lowest empty Kohn–Sham levels are given where they lie at the guest, shifted for its images, which can put them outside the gap.", "cells": "The film is modelled by 6 periodic cells, with no surface, which were chosen from 8 for a low energy, a wide gap and few dangling bonds. First the learned potential PET-MAD-S 1.6 quenched them from the melt at a median rate of about 70 K/ps, with springs to keep hot anions from pairing. r²SCAN, in an earlier build of our DFT code, then aged each by keeping whichever of over 100 local disturbances lowered it, and r²SCAN+rVV10 relaxed it to zero stress. This record uses 2 of them.", "check_against_measurements": "We found no measured energy of solution or charge level to check these against. Ten ions' bonds in silica, two silicate glasses and As₂Se₃ were a mean of 3.7% from those in X-ray absorption, and mostly too long, which missed our mark of 3%. The measured ions have compensating charges nearby, which these lack, and six are in a glass of another composition.", "known_errors": "Cells scatter by a median 0.14 eV, and in 10 trials another seed's first search moved the stablest energy by a mean of 0.15 eV (each about 6% of a typical one), and at worst by 0.65 eV. In cells four times as large, 9 energies at charge +1 moved by a mean of 0.02 eV (about 1%), 16 at +2 by 0.10 eV (2%), and 10 at higher charges by 0.25 eV (5%), and at worst by 0.53 eV. About a tenth of charged sites have a potential that is centred away from the guest, and can be further off. VASP's r²SCAN, at the same structures, differed from 21 energies of solution by a mean of 0.04 eV (1.5%). A search twice as hard found a site over 0.1 eV lower for 16 of 81 charges, and ended that much higher for 3. Real films have rarer and deeper sites, and other defects, than a few small cells do, and their density may differ.", "film_alone": {"atoms_in_a_cell": {"Al": 28, "O": 70, "Si": 14}, "density_g_per_cm3": 2.85, "r²SCAN_permittivity_at_Γ_as_a_median_of_three_cells": {"static": 6.53, "optical": 2.55}, "gap_at_Γ_eV": {"r²SCAN": 4.64, "r²SCAN+rVV10": 4.55, "PBEsol": 3.92, "HSE06": 5.75, "DD-PBE0": 7.94}}, "definitions": "An energy of solution is that of moving one atom from its own crystal (white (β) Sn, relaxed in each semilocal method on a dense mesh), or from the vacuum, to the lowest site found in a cell. Any electrons go to or from the middle of that method's gap. A real contact sets another Fermi level, and each eV higher adds the charge × 1 eV, so a negative energy needn't mean that the metal dissolves. A charge is the whole cell's, and needn't be the guest's oxidation state. Its images are corrected by Kumagai and Oba's scheme. Charges from 0 to +3 were tried. A learned potential relaxed over 100 starts in a cell, in its voids and its bonds, and at each charge r²SCAN relaxed the lowest few and some others. In cell 1 r²SCAN also started from low sites found there for W and Mo. In cell 2 r²SCAN also started from low sites found there for Ir and Mg. The guest replaces no atom, so a slow reaction with the film could end lower. A charge has values only if r²SCAN leaves no loose electron, hole or spin in the film in at least half of the cells, though the film's own bonds may take up or give a pair of electrons. A level under 0 or over the gap lies in a band. Two of the film's atoms count as bonded up to 0.33 Å over their covalent radii's sum, unless both are Si, Ge, B or P and they share two or more N, O or C neighbours. A bond is listed as broken or made only if their distance also changes by over 0.5 Å, and a metal's contacts with metals, Si or Ge aren't listed.", "stablest_charge_at_mid-gap": {"r²SCAN": "+2", "r²SCAN+rVV10": "+2", "PBEsol": "+2", "HSE06": "+2", "DD-PBE0": "+2"}, "its_mean_energy_of_solution_eV": {"from_its_crystal": {"r²SCAN": 0.69, "r²SCAN+rVV10": 0.39, "PBEsol": 0.21}, "from_the_free_atom": {"r²SCAN": -2.44, "r²SCAN+rVV10": -3.0, "PBEsol": -3.36, "HSE06": -2.63, "DD-PBE0": -2.89}}, "references'_moments_μB": {"the_free_atom": 2.0}, "mean_charge_levels_over_the_valence_edge_eV": {"r²SCAN": {"+3/+2": -0.63, "+2/0": 3.14}, "r²SCAN+rVV10": {"+3/+2": -0.65, "+2/0": 3.13}, "PBEsol": {"+3/+2": -0.99, "+2/0": 2.84}, "HSE06": {"+3/+2": 0.2, "+2/0": 3.99}, "DD-PBE0": {"+3/+2": 1.57, "+2/+1": 5.22, "+1/0": 5.35}}, "methods_agree_on": {"the_stablest_charge": true, "the_sign_from_its_crystal": true, "the_sign_from_the_free_atom": true}, "by_charge": {"0": {"mean_from_its_crystal_eV": {"r²SCAN": 2.34, "r²SCAN+rVV10": 2.1, "PBEsol": 1.98}, "mean_from_the_free_atom_eV": {"r²SCAN": -0.79, "r²SCAN+rVV10": -1.29, "PBEsol": -1.59, "HSE06": -0.41, "DD-PBE0": -0.26}, "r²SCAN_lowest_sites": {"cell 1": {"from_its_crystal_eV": 2.94, "film's_bonds_changed": {"broken": {"Al–O": 1, "Si–O": 1}}, "neighbours_Å": "O 2.03, O 2.13, O 2.38", "guest's_Bader_charge_e": 1.46, "cell's_moment_μB": 0, "highest_filled_level": {"over_the_film's_valence_edge_eV": 1.57, "share_on_the_guest": 0.03}, "atoms_within_3.6_Å_of_the_guest_xyz": "O -0.23 -1.90 -0.66; O 1.51 0.17 -1.50; O 2.11 -0.78 0.77; O -1.26 -0.21 -2.47; O 0.68 2.53 1.38; Si 2.78 -0.70 -0.76; O 0.32 2.80 -1.17; O -1.26 -2.37 1.71; O -1.79 0.83 2.58; O -3.15 -0.41 -0.78; Al -0.77 2.27 2.28; Si -2.39 -1.23 -2.01; Al -1.42 -3.13 0.15; Al 1.92 1.78 -2.27; Si 1.32 3.21 0.08; Al 0.82 -3.13 -1.32; O 2.42 -2.30 -1.28; O 2.60 2.40 -0.50"}, "cell 2": {"from_its_crystal_eV": 1.73, "film's_bonds_changed": {"broken": {"Al–O": 4, "Si–O": 2}, "made": {"Al–O": 8}}, "neighbours_Å": "O 2.11, O 2.37, Si 2.59", "guest's_Bader_charge_e": 1.04, "cell's_moment_μB": 0, "highest_filled_level": {"over_the_film's_valence_edge_eV": 2.52, "share_on_the_guest": 0.35}, "atoms_within_3.6_Å_of_the_guest_xyz": "O -1.12 -0.49 1.72; O -0.11 -2.28 -0.62; Si 2.44 -0.63 0.59; O 0.28 -0.58 -2.75; O -2.27 1.78 0.10; O 2.87 0.79 0.00; Si 1.32 -2.95 -0.22; O 2.58 -1.95 -0.49; O -1.87 1.18 -2.51; Al -1.47 -0.46 -2.97; Al -0.45 -0.40 3.32; Al -1.78 -2.86 -0.76; O -2.44 -1.58 -1.92"}}}, "+1": {"mean_from_its_crystal_eV": {"r²SCAN": 1.66, "r²SCAN+rVV10": 1.42, "PBEsol": 1.55}, "mean_from_the_free_atom_eV": {"r²SCAN": -1.47, "r²SCAN+rVV10": -1.97, "PBEsol": -2.01, "HSE06": -1.42, "DD-PBE0": -1.64}, "r²SCAN_lowest_sites": {"cell 1": {"from_its_crystal_eV": 2.01, "charge_correction_in_that_eV": 0.31, "film's_bonds_changed": {"broken": {"Al–O": 1}, "made": {"Al–O": 1}}, "neighbours_Å": "O 2.33, O 2.45, O 2.49", "guest's_Bader_charge_e": 0.93, "cell's_moment_μB": 1.0, "guest's_Hirshfeld_moment_μB": 0.51, "highest_filled_level": {"over_the_film's_valence_edge_eV": 2.06, "share_on_the_guest": 0.46}, "lowest_empty_level": {"over_the_film's_valence_edge_eV": 3.67, "share_on_the_guest": 0.43}, "atoms_within_3.6_Å_of_the_guest_xyz": "O 0.83 -1.53 -1.55; O 0.54 -0.52 2.33; O -1.92 0.56 1.49; O -1.40 -0.41 -2.22; Al -2.38 -1.12 1.18; O -0.56 2.83 0.03; O 2.71 1.29 -0.71; Si -0.14 -1.24 -2.85; O 2.57 0.95 1.84; Si 1.49 0.69 3.00; O -2.99 -1.80 -0.34; O -1.52 -2.19 2.38"}, "cell 2": {"from_its_crystal_eV": 1.32, "charge_correction_in_that_eV": 0.27, "film's_bonds_changed": {"broken": {"Si–O": 1}, "made": {"Al–O": 1, "Si–O": 1}}, "neighbours_Å": "O 2.08, O 2.42, Al 3.10", "guest's_Bader_charge_e": 0.84, "cell's_moment_μB": 1.0, "guest's_Hirshfeld_moment_μB": 0.54, "highest_filled_level": {"over_the_film's_valence_edge_eV": 1.67, "share_on_the_guest": 0.5}, "lowest_empty_level": {"over_the_film's_valence_edge_eV": 3.19, "share_on_the_guest": 0.48}, "atoms_within_3.6_Å_of_the_guest_xyz": "O 0.98 -0.33 -1.80; O -0.18 -2.34 0.62; O -0.59 2.77 0.42; Al 1.76 0.30 2.54; O 1.06 -1.38 2.69; O -2.94 1.24 0.40; Si 1.08 -2.63 1.61; O 1.21 2.09 2.40; O -2.89 -0.05 -1.93; Al -1.93 -2.75 0.96; Al 0.25 -0.60 -3.44; Al 0.95 3.27 0.93; Al 2.59 0.19 -2.45"}}}, "+2": {"mean_from_its_crystal_eV": {"r²SCAN": 0.69, "r²SCAN+rVV10": 0.39, "PBEsol": 0.21}, "mean_from_the_free_atom_eV": {"r²SCAN": -2.44, "r²SCAN+rVV10": -3.0, "PBEsol": -3.36, "HSE06": -2.63, "DD-PBE0": -2.89}, "r²SCAN_lowest_sites": {"cell 1": {"from_its_crystal_eV": 0.74, "charge_correction_in_that_eV": 0.88, "film's_bonds_changed": {"broken": {"Al–O": 2}, "made": {"Al–O": 3, "Si–O": 1}}, "neighbours_Å": "O 2.15, O 2.18, O 2.35", "guest's_Bader_charge_e": 1.47, "cell's_moment_μB": 0, "highest_filled_level": {"over_the_film's_valence_edge_eV": -0.48, "share_on_the_guest": 0.4}, "atoms_within_3.6_Å_of_the_guest_xyz": "O -0.22 1.81 1.15; O 1.94 -0.31 0.94; O 0.34 1.86 -1.39; O 0.90 -2.42 -0.72; O 0.41 -1.97 2.03; Al 0.61 3.02 0.03; O -2.13 -0.95 2.04; O -3.10 -0.09 -0.32; Si -0.36 1.41 -2.80; O -1.69 0.46 -2.63; Al 2.06 -2.33 0.82; Si -1.19 -2.31 1.95; Si -0.21 1.77 2.83; Al -0.85 -3.09 -0.97; O 0.56 0.09 -3.30; O -1.80 -2.00 -2.07; O 0.50 0.48 3.36; O -1.54 -3.05 0.58; O 2.39 2.48 0.39; Al 1.71 -0.69 2.97; Al 3.15 1.05 1.26"}, "cell 2": {"from_its_crystal_eV": 0.65, "charge_correction_in_that_eV": 0.72, "film's_bonds_changed": {"broken": {"Al–O": 5, "Si–O": 1}, "made": {"Al–O": 8}}, "neighbours_Å": "O 2.14, O 2.36, O 2.63", "guest's_Bader_charge_e": 1.53, "cell's_moment_μB": 0, "highest_filled_level": {"over_the_film's_valence_edge_eV": -0.83, "share_on_the_guest": 0.31}, "lowest_empty_level": {"over_the_film's_valence_edge_eV": 3.38, "share_on_the_guest": 0.5}, "atoms_within_3.6_Å_of_the_guest_xyz": "O -1.05 -0.58 1.77; O -0.02 -2.33 -0.38; O 0.29 -0.67 -2.53; O -2.03 1.72 0.27; O 2.69 0.49 0.10; O -1.80 0.95 -2.22; Al -1.45 -0.63 -2.89; Si 1.39 -3.10 0.00; Si -2.75 1.65 -1.20; O 2.69 -2.12 -0.27; O -2.36 -1.76 -1.81; Al -0.45 -0.51 3.43; Al -1.70 -3.01 -0.61; Si 3.36 -0.88 0.59; O 2.13 1.32 -2.47"}}}, "+3": {"mean_from_its_crystal_eV": {"r²SCAN": 3.64, "r²SCAN+rVV10": 3.31, "PBEsol": 3.17}, "mean_from_the_free_atom_eV": {"r²SCAN": 0.51, "r²SCAN+rVV10": -0.08, "PBEsol": -0.4, "HSE06": 0.04, "DD-PBE0": -0.5}, "r²SCAN_lowest_sites": {"cell 1": {"from_its_crystal_eV": 3.36, "charge_correction_in_that_eV": 2.03, "film's_bonds_changed": {"broken": {"Al–O": 2}, "made": {"Al–O": 3, "Si–O": 1}}, "neighbours_Å": "O 2.02, O 2.09, O 2.19, O 2.47", "guest's_Bader_charge_e": 1.95, "cell's_moment_μB": 1.0, "guest's_Hirshfeld_moment_μB": 0.45, "highest_filled_level": {"over_the_film's_valence_edge_eV": -1.35, "share_on_the_guest": 0.38}, "lowest_empty_level": {"over_the_film's_valence_edge_eV": -0.23, "share_on_the_guest": 0.43}, "atoms_within_3.6_Å_of_the_guest_xyz": "O 1.83 -0.24 0.84; O -0.39 1.73 1.10; O 0.16 1.71 -1.36; O 0.67 -2.25 -0.77; O 0.24 -1.85 1.89; Al 0.42 3.03 -0.01; Al 1.93 -2.32 0.80; O -2.28 -0.89 2.00; Si -0.53 1.35 -2.84; O -3.18 -0.12 -0.38; Si -1.36 -2.26 1.90; O -1.86 0.42 -2.68; Si -0.39 1.75 2.81; O 2.21 2.51 0.31; O 0.40 0.06 -3.36; O 0.33 0.48 3.35; Al -1.07 -3.10 -1.03; Al 3.04 1.13 1.22; Al 1.58 -0.66 3.02; O -1.73 -2.99 0.53; O -1.98 -2.03 -2.14"}, "cell 2": {"from_its_crystal_eV": 3.92, "charge_correction_in_that_eV": 2.15, "film's_bonds_changed": {"broken": {"Al–O": 1, "Si–O": 1}, "made": {"Si–O": 1}}, "neighbours_Å": "O 2.05, O 2.21, O 2.23, O 2.44", "guest's_Bader_charge_e": 1.96, "cell's_moment_μB": 1.0, "guest's_Hirshfeld_moment_μB": 0.4, "highest_filled_level": {"over_the_film's_valence_edge_eV": -1.14, "share_on_the_guest": 0.35}, "lowest_empty_level": {"over_the_film's_valence_edge_eV": -0.28, "share_on_the_guest": 0.39}, "atoms_within_3.6_Å_of_the_guest_xyz": "O 1.17 -0.45 -1.62; O -0.12 -2.08 0.74; O 1.62 -0.52 1.43; O -0.21 2.35 0.63; O -2.43 0.93 0.60; O -2.45 -0.24 -1.66; Si 1.36 -2.18 1.49; Al -1.93 2.62 0.91; Al 0.48 -0.81 -3.33; Al 1.27 3.16 1.11; Al -1.69 -2.98 1.09"}}}}, "run_times": ["the guest's starting places, by geometry alone, 2 runs: 7 s each on 4 vCPUs (AMD EPYC 9755).", "relaxations with a learned potential, and not DFT, 16 runs (113 atoms): 5 to 18 s each on one shared H100.", "relaxations at each charge, in r²SCAN at the searches' cutoff, in our DFT code, 2 runs (113 atoms): 99 to 157 s each on one H100.", "relaxations at each charge, in r²SCAN at the searches' cutoff, in our DFT code, 9 runs (113 atoms): 156 to 939 s each on 4 vCPUs (AMD EPYC 9755).", "single points in r²SCAN, then r²SCAN+rVV10, then PBEsol, with the search for lower states, in our DFT code, 10 runs (112 to 113 atoms): 40 to 306 s each on 8 vCPUs (AMD EPYC, AMD EPYC 9755).", "single points in HSE06, then DD-PBE0, with the search for lower states, in our DFT code, 2 runs (112 atoms): 13 to 15 s each on one H200.", "relaxations of the film with the guest taken out, in r²SCAN at the searches' cutoff, in our DFT code, 2 runs (112 atoms): 365 to 395 s each on 4 vCPUs (AMD EPYC 9755).", "single points in HSE06, then DD-PBE0, with the search for lower states, in our DFT code, 8 runs (113 atoms): 17 to 35 s each on one H100.", "single points in r²SCAN, with the search for lower states, in our DFT code (112 atoms): 188 s on 8 vCPUs (AMD EPYC 9755).", "the free atom in r²SCAN, in our DFT code (1 atoms): 185 s on 8 vCPUs (AMD EPYC).", "the free atom in r²SCAN+rVV10, in our DFT code (1 atoms): 380 s on 8 vCPUs (AMD EPYC).", "the free atom in PBEsol, in our DFT code (1 atoms): 100 s on 8 vCPUs (AMD EPYC).", "the free atom in HSE06, in our DFT code (1 atoms): 107 s on 8 vCPUs (AMD EPYC).", "the free atom in DD-PBE0, in our DFT code (1 atoms): 107 s on 8 vCPUs (Intel Xeon).", "the guest's own crystal, relaxed in r²SCAN, in our DFT code (4 atoms): 27 s on 8 vCPUs (AMD EPYC).", "the guest's own crystal, relaxed in r²SCAN+rVV10, in our DFT code (4 atoms): 42 s on 8 vCPUs (AMD EPYC).", "the guest's own crystal, relaxed in PBEsol, in our DFT code (4 atoms): 17 s on 8 vCPUs (AMD EPYC)."]}